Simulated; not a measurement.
{"formula": "CuMoSbO6", "space_group": "P4_2nm", "property": "Mössbauer parameters", "of": {"nucleus": "121Sb"}, "method": {"name": "r²SCAN", "program": "dft", "known_error": "In our tests its isomer shifts missed 16 measured ones by 0.5 mm/s on average, and its quadrupole couplings missed 83 measured ones of various elements, three of them Sb's, by 10% in the median."}, "notes": ["The parameters are for atoms at rest. Velocities are for the γ ray of 37.13 keV. They are calculated without the U, on the structure and in the magnetic order that r²SCAN+U gave. The coupling is eQVzz, for the ground level's tabulated quadrupole moment Q of −543 mb (Stone, IAEA, INDC(NDS)-0833, 2021).", "The hyperfine field rests on the calculated magnetic order, leaves out its orbital and dipolar parts, and isn't given as a value. At Sb in Pd₂MnSb it was 15% too large (Phys. Rev. C 13, OSTI 7362589).", "The isomer shift is against InSb, from the density at the nucleus by a straight line that is fitted to the measured shifts of 16 sites. In our tests that line put InSb itself at +0.47 mm/s, and not at zero. How well it ranks similar crystals hasn't been tested.", "Spin–orbit coupling is left out, which can move the gradients at and beside Sb. In our tests it moved some heavy elements' by next to nothing, and Bi's in Bi₂Se₃ by over half.", "The gradients are those of the magnetic state, whose order, uneven filling of the orbitals or slight distortion can give a site a gradient or an asymmetry that the structure's symmetry forbids.", "The remaining notes are on the crystal's structure and ground state.", "r²SCAN binds monovalent Cu in oxides too weakly against divalent Cu and the metal, by about 0.1 eV for each Cu atom in our test against measurement. So it makes Cu₂O unstable against CuO and Cu, though the real one is stable.", "The gap in r²SCAN+U may be too narrow, but a U on Mo or W can also open a gap in a crystal that is really a metal.", "r²SCAN+U can choose the wrong magnetic order, or give one to a crystal that really has none."], "caution": "The crystal's structure or ground state is in some doubt; see the notes after the results.", "structure": {"cell": {"a": 4.576, "c": 9.474}, "sites": [["Cu", "2a", 0, 0, 0], ["Mo", "2a", 0, 0, 0.3344], ["Sb", "2a", 0, 0, 0.6651], ["O", "4c", 0.1948, 0.1948, 0.4983], ["O", "4c", 0.1998, 0.1998, 0.1727], ["O", "4c", 0.2066, 0.2066, 0.8227]], "relaxed_in": "r²SCAN+U (U = 2.7 eV on Mo)", "starting_structure": "a calculated one from the Alexandria database"}, "values": {"sites": {"Sb": {"isomer_shift_mm_per_s": 7.48, "quadrupole_coupling_mm_per_s": 4.45, "Vzz_1e21_V_per_m2": -10.2, "asymmetry": 0.57, "Vzz_axis": "at right angles to c (towards a neighbouring O)", "contact_hyperfine_field_T": null}}}, "ground_state": {"method": "r²SCAN+U", "program": "dft", "energy_above_hull_meV_per_atom": 13, "magnetic_order": "ferrimagnetic"}, "notes_on_the_results": {"notes": ["At Sb the calculation gives a contact hyperfine field of −47.7 T, counted as positive along the crystal's net spin moment.", "By Löwdin's projections, Sb's valence shell holds 1.01 s and 1.73 p electrons, of which the p orbital along the axis of Vzz holds 0.58 electrons, and the two across it 0.58 each on average. These counts move charge from anions to cations, so they compare only between sites with like neighbours, and to about 0.03 electron. In our tests an imbalance of under 0.2 electron followed the gradient poorly. In a few test crystals an s electron was worth about −19 mm/s of shift, and a p electron +1.", "The remaining notes are on the crystal's structure and ground state.", "The electrons with a U may settle in several states, and this is the lowest that a search found in this cell."]}, "run_times": {"this_property": ["r²SCAN single point, 3 runs (18 atoms, spin-polarised): from 48 s (75 k-points) to 2.0 min (192 k-points) on 4 vCPUs (AMD EPYC), summing to 4.3 min.", "r²SCAN single point with electric field gradients (18 atoms, 192 k-points, spin-polarised): 1.7 min on 4 vCPUs (AMD EPYC).", "Together these used 24 vCPU-minutes."]}}